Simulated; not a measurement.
{"step": "Cu(CH3CH(CH2)CH3)* + H* → Cu* + CH3CH(CH3)CH3*", "abbreviations": {"CH3CH(CH2)CH3": "isobutyl, C4H9"}, "face": "η₂-CuAl(001)", "about": "Part of a network of reactions for the thermal atomic layer deposition of CuAl on itself. The slab was cut from the crystal at rev-vdW-DF2's lattice (a = 12.064, b = 4.085, c = 6.914 Å), and is 11.3 Å thick, with its lowest 70% of atoms held and Al and Cu outermost. That cell is monoclinic, with β = 124.9°. In rev-vdW-DF2 it had the lowest surface energy of 43 endings of 6 low-index faces that aren't polar, each in its smallest cell, at chemical potentials midway between those of the film's equilibria with its two neighbouring solids. In rev-vdW-DF2's tests of this slab with Cl, CO and an adatom, a finer k-mesh than the energies' moved an energy of adsorption by up to 0.02 eV (1.6%), a wider cell (where the site was the same) by 0.01 eV (1.1%), and more held layers by 0.05 eV (3.6%), where the percentages are of those energies' mean size. The film is taken to be this form of the crystal, though it may grow in another, or be amorphous.", "method": "Plane-wave PAW DFT in our DFT code. rev-vdW-DF2 made the structures and vibrations, from starts that learned potentials proposed, and r²SCAN+rVV10, optB88-vdW and RPBE are single points on those structures. optB88-vdW is close kin to rev-vdW-DF2, so their agreement shows little, and RPBE has no dispersion, so it binds large fragments too weakly. A star marks what is adsorbed. Each fragment is alone in its cell on a clean face, where a film that grows is crowded and rough. Energies are electronic, with no zero-point energy unless they say so. The slab is Al60Cu55, with its lowest 80 atoms held, in a cell of 1.23 nm² by 30 Å, with a dipole correction. Its k-mesh is 2×2 shifted for structures and 3×3 shifted for energies, which are extrapolated from a Gaussian smearing of 0.2 eV. Each energy had a search for lower electronic states. rev-vdW-DF2's also tested for a magnet, and the other methods have spin only where it found one. Wavenumbers are with the slab held still, so by the reduced mass the stretch of a bond to one of its atoms is too low, by up to about half where that atom is much the lighter. Reactants and products are each at their lowest found, and apart, from runs that aren't among those timed here. Atoms count as bonded within 1.22 times the sum of their covalent radii plus 0.1 Å, and hollows of different stacking aren't told apart.", "search": "The learned potential PET-MAD began 18 scans and 40 guesses with the bonds half made, and refined the lowest, which it also tried at 24 other places. Another learned potential climbed from 32 copies of the lowest tops. DFT tried 3 of the lowest paths, and a lower one may exist. Moves between sites and conformers are taken to be faster than the step. One calculator jumped between all these structures, which is the likely cause of any warning on its trajectory's energy.", "known_errors": ["Against 15 barriers of small molecules on Ru, Rh, Ir and NiAl, derived from measurements (three are those of functionals that match molecular beams, one of them RPBE), the mean absolute error was 0.41 eV (46% of the mean size) in rev-vdW-DF2, 0.50 (55%) in r²SCAN+rVV10, 0.35 (39%) in optB88-vdW and 0.16 (18%) in RPBE. On average rev-vdW-DF2 put the 7 from the gas 0.56 eV (77%) too low, the 5 splittings on the surface 0.29 eV (31%) too low and the 3 recombinations 0.28 eV (22%) too high. In rev-vdW-DF2, 29 differences between them of over 0.2 eV (0.87 on average) were 58% off, and 86% had the right sign. So rev-vdW-DF2 missed our pass mark (0.2 eV and 25%, with differences under 50% off and 85% right in sign). RPBE met it. Trends between faces are barely tested. No measured case had a halogen, a precursor or a large ligand, or was on Mo or a silicide.", "In all 26 whole reactions that were checked against tabulated enthalpies (of metal halides, carbonyls and RuO₄), all four methods put the way from the gaseous precursor to the film too far uphill, by a mean 1.6 to 1.9 eV a molecule (47% to 57% of the mean size). Their spread doesn't show this error, and how it's shared among the steps is unknown.", "A random 162 steps were searched again on PET-MAD alone, about three times as hard and from another seed. In rev-vdW-DF2 its top was over 0.1 eV lower (about 14% of a typical barrier) in 24, and that much higher in 11. Only 10 of the lower ones were converged saddles that lead to the products, and those were at most 0.5 eV lower.", "As a test of the program alone, VASP made r²SCAN+rVV10 single points on the same structures for 1099 steps of smaller fragments without spin. Its barriers differed from our DFT code's by a mean 0.004 eV (0.6% of their mean size), and by at most 0.03."], "outcome": "The top is a saddle that was converged on DFT's forces, with a negative curvature along its mode. DFT relaxations from its two sides gave the structures before and after it. Those could stop at 0.05 eV/Å, so either may be a shelf and no true minimum.", "top_above_the_reactants_eV": {"rev-vdW-DF2": 1.09, "r²SCAN+rVV10": 1.09, "optB88-vdW": 1.19, "RPBE": 0.94, "range": "0.25 eV, 23% of their mean size (0.10 eV without RPBE)"}, "reaction_energy_eV": {"rev-vdW-DF2": 0.04, "r²SCAN+rVV10": 0.22, "optB88-vdW": 0.04, "RPBE": -0.17, "range": "0.39 eV, 332% of their mean size (0.18 eV without RPBE)", "signs": "differ, but only by RPBE's"}, "rates": {"about": "By transition-state theory, at kT/h over the highest in free energy of the top and the two sides, with no tunnelling, diffusion or count of equivalent paths. Where two fragments meet, a constant is per site, and is to be multiplied by both coverages. The adsorbate's atoms vibrate harmonically on a rigid slab, with imaginary modes and those under 50 cm⁻¹ raised to that, which understates the entropy of what is loosely bound.", "°C": [200, 300, 400], "forward": {"rev-vdW-DF2_zero_point_change_to_the_top_eV": 0.02, "rev-vdW-DF2_prefactor_over_the_top_at_300_°C_per_s": "1.4e+13", "log10_rate_constant_per_s": {"rev-vdW-DF2": [1.3, 3.4, 4.9], "r²SCAN+rVV10": [1.3, 3.4, 4.9], "optB88-vdW": [0.2, 2.5, 4.1], "RPBE": [2.9, 4.7, 6.0], "range": [2.7, 2.2, 1.9], "range_without_RPBE": [1.1, 0.9, 0.8]}}, "backward": {"rev-vdW-DF2_zero_point_change_to_the_top_eV": -0.13, "rev-vdW-DF2_prefactor_over_the_top_at_300_°C_per_s": "1.1e+12", "log10_rate_constant_per_s": {"rev-vdW-DF2": [2.3, 4.0, 5.2], "r²SCAN+rVV10": [4.1, 5.5, 6.5], "optB88-vdW": [1.1, 3.1, 4.4], "RPBE": [1.6, 3.4, 4.8], "range": [3.0, 2.4, 2.1], "range_without_RPBE": [3.0, 2.4, 2.1]}}}, "in_rev-vdW-DF2": {"apart": {"Cu(CH3CH(CH2)CH3)*": "Cu to 3 Al and 2 Cu; C to 1 Al", "H*": "H to 1 Al", "Cu*": "Cu to 3 Al and 2 Cu", "CH3CH(CH3)CH3*": "no bond to the slab"}, "along_the_path": {"before": {"eV_against_the_top_on_the_structures_mesh": -1.25, "parting_Cu1–C2_Å": 2.32, "forming_C2–H15_Å": 3.06, "bonded": "Cu to 3 Al and 2 Cu; C to 1 Al; H to 1 Al"}, "top": {"eV_against_the_top_on_the_structures_mesh": 0.0, "parting_Cu1–C2_Å": 2.1, "forming_C2–H15_Å": 1.68, "bonded": "Cu to 3 Al and 2 Cu"}, "after": {"eV_against_the_top_on_the_structures_mesh": -0.97, "parting_Cu1–C2_Å": 3.71, "forming_C2–H15_Å": 1.1, "bonded": "Cu to 3 Al and 2 Cu"}}, "at_the_top": {"bonds_to_the_slab_Å": {"Cu1–Cu(s)": [2.45, 2.5], "Cu1–Al(s)": [2.5, 2.56, 2.56]}, "own_bonds_Å": {"Cu1–C2": 2.1, "C2–C5": 1.52, "C5–C7": 1.54, "C5–C11": 1.53, "Cu1–H15": 1.54}, "bader_charge_e": -0.61, "bader_charges_e": {"Cu1": -0.27, "C2": -0.17, "C5": 0.09, "C7": 0.02, "C11": 0.01}, "work_function_eV": {"clean": 4.09, "with_it": 3.9}, "d_band_centre_of_the_bonded_atoms_when_clean_eV": -3.68, "largest_move_of_a_slab_atom_Å": 0.24, "wavenumbers_cm-1": "1065i 36 46 60 85 108 122 143 161 229 243 284 371 395 478 588 717 807 898 925 938 965 1061 1117 1146 1179 1287 1307 1345 1363 1399 1432 1435 1446 1453 1762 2873 2918 2930 2947 2977 2992 2994 2997 3005", "structure_Å": "Cu1 0.00 0.00 1.10; C2 0.20 -0.17 3.18; H3 0.19 0.93 3.27; H4 -0.62 -0.56 3.80; C5 1.54 -0.78 3.57; H6 2.32 -0.44 2.86; C7 1.95 -0.28 4.97; H8 2.03 0.82 4.99; H9 1.21 -0.58 5.72; H10 2.93 -0.70 5.26; C11 1.50 -2.31 3.54; H12 1.24 -2.68 2.54; H13 0.75 -2.70 4.25; H14 2.48 -2.74 3.81; H15 -0.55 -1.12 2.01; Cu(s) 0.00 0.04 -1.35; Al(s) -1.35 1.81 -0.11; Al(s) 2.22 -0.27 -0.15; Cu(s) 1.13 1.96 0.04; Al(s) -1.21 -2.00 0.23"}}, "notes_on_the_results": {"doubts": ["The minimum just before the top, with the reactants side by side, lies 0.18 eV below them apart, so the barrier from there is that much higher."]}, "run_times": ["a search for a fragment's poses with the learned potential PET-MAD (129 atoms): 1,280 s on 16 vCPUs (AMD EPYC).", "a search for a step's saddles with the learned potential PET-MAD (130 atoms): 2,343 s on 16 vCPUs (AMD EPYC).", "rev-vdW-DF2 search for a saddle and its ends in our DFT code, with the learned potential PET-MAD choosing the steps, 2 runs (130 atoms): 1,274 to 4,759 s each on 16 vCPUs (AMD EPYC, Intel Xeon).", "rev-vdW-DF2 relaxation of a slab in our DFT code (115 atoms): 109 s on 16 vCPUs (Intel Xeon).", "rev-vdW-DF2 single point on a slab in our DFT code, with a search for lower electronic states, 3 runs (115 to 130 atoms): 36 to 521 s each on 16 vCPUs (AMD EPYC).", "r²SCAN+rVV10 single point on a slab in our DFT code, with a search for lower electronic states, 2 runs (115 to 130 atoms): 228 to 512 s each on 16 vCPUs (AMD EPYC, Intel Xeon).", "optB88-vdW single point on a slab in our DFT code, with a search for lower electronic states, 2 runs (115 to 130 atoms): 135 to 169 s each on 16 vCPUs (Intel Xeon).", "RPBE single point on a slab in our DFT code, with a search for lower electronic states, 2 runs (115 to 130 atoms): 85 to 109 s each on 16 vCPUs (AMD EPYC).", "searches for saddles and their ends with a learned potential, and not DFT (130 atoms): 39 s on one shared H100.", "rev-vdW-DF2 force constants of an adsorbate by finite differences in our DFT code, 3 runs (130 atoms): 682 to 1,662 s each on 16 vCPUs (AMD EPYC, Intel Xeon)."]}